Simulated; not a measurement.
{"formula": "Y3PtZn3Ge2", "space_group": "P-62m", "property": "orbital make-up of the electronic states", "method": {"name": "r²SCAN, with Löwdin's projections of the states", "program": "our DFT code", "known_error": "In our tests on 61 crystals, our DFT code and VASP agreed within 0.05 eV on a centre and 1 point on a share nine times in ten, but another choice of orbitals often changes a share by 10 to 60% of itself, and typically moves a centre by 0.1 eV, or by 0.3 for an early metal's d and 0.7 for a metal's p."}, "notes": ["Our DFT code projects the states on free atoms' orbitals, made orthogonal by Löwdin's method, and our own script averages over energy, so counts and shares are approximate.", "A shell's centre is the mean energy of the middle 80% of its filled states, over all its element's atoms, and its marks are the means around their 10% and 90% points. Its count includes its share of the bonds, so a formally empty shell has one too.", "In our tests against measurement (in arXiv:1505.05245 and arXiv:2007.11150), r²SCAN put the d states of Zn and Cd 1.6 to 3.2 eV too high.", "Energies are from the Fermi level, and states are counted down to −12 eV, or −17 for Y 4d, Zn 3d, Ge 4s and Ge 4p. A shell may have gaps between its marks, so its centre is a mean and needn't be a level. Weight in a distant band can pull a mark far out, and the centre too.", "Densities of states are of both spins, and are converged to about 5%, except beside narrow peaks and in dips. Those at the Fermi level are averaged over about 0.1 eV, so beside a steep edge they take in its tail.", "The rest of the states lies in shells that aren't named, such as most elements' outer s, or in no orbital, as between the atoms. Most metals' empty p shells aren't projected on, so their neighbours' counts and shares take in part of that weight.", "The d shell of Y is wide enough to take in part of the neighbours' states, so its weight in the filled states and at the Fermi level can be too high.", "These states are calculated without spin–orbit coupling, which would split Pt 5d."], "structure": {"cell": {"a": 6.961, "c": 4.207}, "sites": [["Y", "3f", 0.4129, 0, 0], ["Pt", "1a", 0, 0, 0], ["Zn", "3g", 0.7653, 0, 0.5], ["Ge", "2d", "1/3", "2/3", 0.5]], "relaxed_in": "r²SCAN", "starting_structure": "a guess, made by putting other elements into another crystal's structure, and relaxing or resizing it with learned potentials"}, "values": {"filled_shells": {"Y 4d": {"electrons_per_atom": 2.3, "centre_eV": -2.48, "lower_mark_eV": -7.0, "upper_mark_eV": -0.4}, "Pt 5d": {"electrons_per_atom": 9.1, "centre_eV": -3.37, "lower_mark_eV": -4.9, "upper_mark_eV": -2.3}, "Zn 3d": {"electrons_per_atom": 10.0, "centre_eV": -7.26, "lower_mark_eV": -7.6, "upper_mark_eV": -7.0}, "Ge 4s": {"electrons_per_atom": 1.4, "centre_eV": -8.78, "lower_mark_eV": -9.7, "upper_mark_eV": -5.1}, "Ge 4p": {"electrons_per_atom": 3.5, "centre_eV": -2.48, "lower_mark_eV": -5.2, "upper_mark_eV": -1.0}}, "states_at_the_fermi_level_per_eV_per_atom": 0.37, "mean_states_per_eV_per_atom_in_ranges_from_the_fermi_level": {"−1.5 to 0 eV": 0.46, "−0.3 to 0 eV": 0.4, "0 to 0.3 eV": 0.33, "0 to 1.5 eV": 0.31}, "shares_at_the_fermi_level_percent": {"Y 4d": 54, "Ge 4p": 11, "Pt 5d": 4, "Zn 3d": 1, "the rest": 30}, "states_at_the_fermi_level_per_eV_per_atom_of_its_element": {"Y 4d": 0.6, "Pt 5d": 0.13, "Zn 3d": 0.01, "Ge 4s": 0.005, "Ge 4p": 0.19}}, "ground_state": {"method": "r²SCAN", "program": "our DFT code", "energy_above_hull_meV_per_atom": 0, "magnetic_order": "none"}, "notes_on_the_results": {"notes": ["Within 1.5 eV of the Fermi level the density of states, per eV and atom and averaged over about 0.1 eV, is highest (0.76) at −1.45 eV. Within 1.5 eV of the Fermi level it is lowest (0.21) at +0.70 eV."]}, "run_times": {"this_property": ["Our DFT code, r²SCAN single point with density of states (9 atoms, 324 k-points, 1,936-point k-mesh for the density of states): 23 s on 16 vCPUs (AMD EPYC)."]}}